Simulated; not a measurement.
{"formula": "BaSrNi4V4O16", "space_group": "I-4c2", "property": "infrared spectrum", "method": {"name": "r²SCAN+U (U = 2.4 eV on Ni and 1 eV on V), from the harmonic vibrations at Γ and the Born charges, with those charges from Berry phases, and with the electronic permittivity in HSE06", "program": "dft", "known_error": "In our tests of r²SCAN on 200 measured infrared and Raman lines of 41 crystals, half of the frequencies were within 1.6% and nine in ten within 7%, soft ones worst, but no intensity was compared with a measurement; none of those tests was on a magnet."}, "notes": ["In our tests HSE06's electronic permittivity was 5% below the measured one in MnO, and 7 to 25% below PBEsol+U's in four oxides.", "By symmetry, the optical modes are 17A1 + 19B1, seen in Raman spectra alone; 20B2 + 39E, seen in both Raman and infrared spectra; and 19A2, seen in neither.", "Only a few kinds of bond are examined in naming a mode's motion, so it may also stretch others.", "The lines are at their harmonic, transverse frequencies. Stability away from Γ wasn't calculated. Intensities are areas, averaged over directions and for a mole of the formula as it's written. A relative one has the largest as 100, and is null where symmetry forbids the line. Brackets give the direction of the field that is absorbed. Only the main shares of the kinetic energy are given.", "The remaining notes are on the crystal's structure and ground state.", "In our tests on oxides of divalent Mn or Ni, the gap in r²SCAN with a U was mostly too narrow, by up to 1.8 eV.", "r²SCAN+U can choose the wrong magnetic order, or give one to a crystal that really has none."], "caution": "Some of these results are doubtful; see the notes after them.", "values": {"infrared_active_lines": 59, "strongest_line_cm-1": 767, "its_intensity_km_per_mol": 6816, "total_intensity_km_per_mol": 19613, "highest_polar_longitudinal_frequency_cm-1": 915, "lines": [{"frequency_cm-1": 15, "symmetry": "B2 (∥ c)", "relative_intensity": 1, "raman_active": true, "kinetic_energy": "Sr 45%, O 21%, V 20%"}, {"frequency_cm-1": 68, "symmetry": "B2 (∥ c)", "relative_intensity": 0, "raman_active": true, "kinetic_energy": "Ba 59%, Sr 33%"}, {"frequency_cm-1": 77, "symmetry": "E (⊥ c)", "relative_intensity": 0, "raman_active": true, "kinetic_energy": "Sr 51%, Ba 32%"}, {"frequency_cm-1": 82, "symmetry": "A2", "relative_intensity": null, "raman_active": false, "kinetic_energy": "O 43%, V 41%, Ni 16%", "motion": "shifts VO₄ groups"}, {"frequency_cm-1": 84, "symmetry": "B1", "relative_intensity": null, "raman_active": true, "kinetic_energy": "Sr 53%, Ba 25%"}, {"frequency_cm-1": 95, "symmetry": "E (⊥ c)", "relative_intensity": 3, "raman_active": true, "kinetic_energy": "Sr 62%"}, {"frequency_cm-1": 102, "symmetry": "E (⊥ c)", "relative_intensity": 0, "raman_active": true, "kinetic_energy": "Ba 51%, Sr 36%"}, {"frequency_cm-1": 105, "symmetry": "B1", "relative_intensity": null, "raman_active": true, "kinetic_energy": "Ba 60%, Sr 34%"}, {"frequency_cm-1": 109, "symmetry": "E (⊥ c)", "relative_intensity": 0, "raman_active": true, "kinetic_energy": "Ba 65%, Sr 17%"}, {"frequency_cm-1": 130, "symmetry": "A2", "relative_intensity": null, "raman_active": false, "kinetic_energy": "Ni 42%, O 37%, V 21%"}, {"frequency_cm-1": 132, "symmetry": "B2 (∥ c)", "relative_intensity": 0, "raman_active": true, "kinetic_energy": "O 34%, V 23%, Ni 22%"}, {"frequency_cm-1": 141, "symmetry": "A2", "relative_intensity": null, "raman_active": false, "kinetic_energy": "Ni 59%, O 31%"}, {"frequency_cm-1": 141, "symmetry": "E (⊥ c)", "relative_intensity": 0, "raman_active": true, "kinetic_energy": "O 44%, V 39%", "motion": "shifts VO₄ groups"}, {"frequency_cm-1": 147, "symmetry": "B2 (∥ c)", "relative_intensity": 0, "raman_active": true, "kinetic_energy": "Ni 51%, O 27%, V 22%"}, {"frequency_cm-1": 148, "symmetry": "E (⊥ c)", "relative_intensity": 0, "raman_active": true, "kinetic_energy": "O 36%, V 33%, Ni 24%", "motion": "shifts VO₄ groups"}, {"frequency_cm-1": 151, "symmetry": "B1", "relative_intensity": null, "raman_active": true, "kinetic_energy": "O 29%, Ni 28%, V 22%"}, {"frequency_cm-1": 155, "symmetry": "A2", "relative_intensity": null, "raman_active": false, "kinetic_energy": "O 44%, Ni 41%"}, {"frequency_cm-1": 157, "symmetry": "E (⊥ c)", "relative_intensity": 0, "raman_active": true, "kinetic_energy": "Ni 59%, O 27%"}, {"frequency_cm-1": 159, "symmetry": "A1", "relative_intensity": null, "raman_active": true, "kinetic_energy": "Ni 52%, O 33%, V 15%"}, {"frequency_cm-1": 163, "symmetry": "A1", "relative_intensity": null, "raman_active": true, "kinetic_energy": "Ni 55%, V 23%, O 22%"}, {"frequency_cm-1": 165, "symmetry": "E (⊥ c)", "relative_intensity": 0, "raman_active": true, "kinetic_energy": "O 43%, Ni 37%"}, {"frequency_cm-1": 167, "symmetry": "B2 (∥ c)", "relative_intensity": 0, "raman_active": true, "kinetic_energy": "Ni 60%, O 29%"}, {"frequency_cm-1": 171, "symmetry": "B1", "relative_intensity": null, "raman_active": true, "kinetic_energy": "Ni 44%, O 40%, V 15%"}, {"frequency_cm-1": 179, "symmetry": "E (⊥ c)", "relative_intensity": 0, "raman_active": true, "kinetic_energy": "Ni 67%, O 24%"}, {"frequency_cm-1": 185, "symmetry": "A2", "relative_intensity": null, "raman_active": false, "kinetic_energy": "O 68%, V 16%, Ni 16%"}, {"frequency_cm-1": 189, "symmetry": "E (⊥ c)", "relative_intensity": 0, "raman_active": true, "kinetic_energy": "Ni 48%, O 31%, V 17%"}, {"frequency_cm-1": 189, "symmetry": "A1", "relative_intensity": null, "raman_active": true, "kinetic_energy": "Ni 34%, O 33%, V 33%", "motion": "shifts VO₄ groups"}, {"frequency_cm-1": 197, "symmetry": "B2 (∥ c)", "relative_intensity": 0, "raman_active": true, "kinetic_energy": "O 52%, Ni 44%"}, {"frequency_cm-1": 203, "symmetry": "E (⊥ c)", "relative_intensity": 7, "raman_active": true, "kinetic_energy": "O 52%, V 22%, Ni 19%"}, {"frequency_cm-1": 206, "symmetry": "B1", "relative_intensity": null, "raman_active": true, "kinetic_energy": "O 48%, V 46%", "motion": "shifts VO₄ groups"}, {"frequency_cm-1": 209, "symmetry": "E (⊥ c)", "relative_intensity": 0, "raman_active": true, "kinetic_energy": "O 49%, V 30%, Ni 16%", "motion": "shifts VO₄ groups"}, {"frequency_cm-1": 209, "symmetry": "B1", "relative_intensity": null, "raman_active": true, "kinetic_energy": "Ni 71%, O 23%"}, {"frequency_cm-1": 212, "symmetry": "B2 (∥ c)", "relative_intensity": 0, "raman_active": true, "kinetic_energy": "O 67%, Ni 27%"}, {"frequency_cm-1": 215, "symmetry": "A2", "relative_intensity": null, "raman_active": false, "kinetic_energy": "O 61%, Ni 27%"}, {"frequency_cm-1": 220, "symmetry": "E (⊥ c)", "relative_intensity": 0, "raman_active": true, "kinetic_energy": "O 52%, Ni 34%"}, {"frequency_cm-1": 224, "symmetry": "A1", "relative_intensity": null, "raman_active": true, "kinetic_energy": "V 50%, O 50%", "motion": "shifts VO₄ groups"}, {"frequency_cm-1": 230, "symmetry": "B2 (∥ c)", "relative_intensity": 0, "raman_active": true, "kinetic_energy": "O 43%, V 31%, Ni 25%"}, {"frequency_cm-1": 231, "symmetry": "A2", "relative_intensity": null, "raman_active": false, "kinetic_energy": "Ni 59%, O 32%"}, {"frequency_cm-1": 234, "symmetry": "A2", "relative_intensity": null, "raman_active": false, "kinetic_energy": "O 68%, V 29%"}, {"frequency_cm-1": 234, "symmetry": "E (⊥ c)", "relative_intensity": 0, "raman_active": true, "kinetic_energy": "O 48%, V 34%, Ni 17%"}, {"frequency_cm-1": 236, "symmetry": "B1", "relative_intensity": null, "raman_active": true, "kinetic_energy": "V 50%, O 48%", "motion": "shifts VO₄ groups"}, {"frequency_cm-1": 239, "symmetry": "A1", "relative_intensity": null, "raman_active": true, "kinetic_energy": "O 92%", "motion": "turns VO₄ groups"}, {"frequency_cm-1": 239, "symmetry": "E (⊥ c)", "relative_intensity": 0, "raman_active": true, "kinetic_energy": "O 60%, Ni 21%, V 18%"}, {"frequency_cm-1": 252, "symmetry": "B2 (∥ c)", "relative_intensity": 4, "raman_active": true, "kinetic_energy": "O 64%, Ni 26%", "motion": "turns VO₄ groups"}, {"frequency_cm-1": 258, "symmetry": "E (⊥ c)", "relative_intensity": 0, "raman_active": true, "kinetic_energy": "O 65%, Ni 27%"}, {"frequency_cm-1": 266, "symmetry": "E (⊥ c)", "relative_intensity": 13, "raman_active": true, "kinetic_energy": "O 53%, Ni 35%"}, {"frequency_cm-1": 267, "symmetry": "B1", "relative_intensity": null, "raman_active": true, "kinetic_energy": "O 81%", "motion": "turns VO₄ groups"}, {"frequency_cm-1": 269, "symmetry": "A1", "relative_intensity": null, "raman_active": true, "kinetic_energy": "Ni 40%, V 36%, O 24%", "motion": "stretches Ni–O"}, {"frequency_cm-1": 271, "symmetry": "A2", "relative_intensity": null, "raman_active": false, "kinetic_energy": "Ni 71%, O 26%"}, {"frequency_cm-1": 272, "symmetry": "E (⊥ c)", "relative_intensity": 5, "raman_active": true, "kinetic_energy": "O 74%, Ni 20%", "motion": "turns VO₄ groups"}, {"frequency_cm-1": 285, "symmetry": "E (⊥ c)", "relative_intensity": 0, "raman_active": true, "kinetic_energy": "O 64%, Ni 34%", "motion": "turns VO₄ groups"}, {"frequency_cm-1": 294, "symmetry": "A1", "relative_intensity": null, "raman_active": true, "kinetic_energy": "O 85%", "motion": "turns VO₄ groups"}, {"frequency_cm-1": 300, "symmetry": "B1", "relative_intensity": null, "raman_active": true, "kinetic_energy": "O 81%, Ni 18%", "motion": "turns VO₄ groups"}, {"frequency_cm-1": 301, "symmetry": "B2 (∥ c)", "relative_intensity": 0, "raman_active": true, "kinetic_energy": "Ni 56%, O 38%"}, {"frequency_cm-1": 308, "symmetry": "B2 (∥ c)", "relative_intensity": 0, "raman_active": true, "kinetic_energy": "O 85%", "motion": "bends VO₄ groups"}, {"frequency_cm-1": 311, "symmetry": "E (⊥ c)", "relative_intensity": 0, "raman_active": true, "kinetic_energy": "O 76%, Ni 17%", "motion": "turns VO₄ groups"}, {"frequency_cm-1": 316, "symmetry": "A2", "relative_intensity": null, "raman_active": false, "kinetic_energy": "O 62%, Ni 26%", "motion": "stretches Ni–O"}, {"frequency_cm-1": 317, "symmetry": "A1", "relative_intensity": null, "raman_active": true, "kinetic_energy": "O 90%", "motion": "turns VO₄ groups"}, {"frequency_cm-1": 318, "symmetry": "E (⊥ c)", "relative_intensity": 0, "raman_active": true, "kinetic_energy": "O 69%, Ni 19%"}, {"frequency_cm-1": 332, "symmetry": "B2 (∥ c)", "relative_intensity": 0, "raman_active": true, "kinetic_energy": "O 72%", "motion": "stretches Ni–O"}, {"frequency_cm-1": 339, "symmetry": "B1", "relative_intensity": null, "raman_active": true, "kinetic_energy": "O 91%", "motion": "bends VO₄ groups"}, {"frequency_cm-1": 347, "symmetry": "E (⊥ c)", "relative_intensity": 3, "raman_active": true, "kinetic_energy": "O 92%", "motion": "bends VO₄ groups"}, {"frequency_cm-1": 354, "symmetry": "E (⊥ c)", "relative_intensity": 0, "raman_active": true, "kinetic_energy": "O 92%", "motion": "bends VO₄ groups"}, {"frequency_cm-1": 358, "symmetry": "A1", "relative_intensity": null, "raman_active": true, "kinetic_energy": "O 99%", "motion": "bends VO₄ groups"}, {"frequency_cm-1": 359, "symmetry": "B1", "relative_intensity": null, "raman_active": true, "kinetic_energy": "O 75%, V 23%", "motion": "turns VO₄ groups"}, {"frequency_cm-1": 361, "symmetry": "B2 (∥ c)", "relative_intensity": 5, "raman_active": true, "kinetic_energy": "O 83%", "motion": "bends VO₄ groups"}, {"frequency_cm-1": 362, "symmetry": "A2", "relative_intensity": null, "raman_active": false, "kinetic_energy": "O 92%", "motion": "bends VO₄ groups"}, {"frequency_cm-1": 371, "symmetry": "A2", "relative_intensity": null, "raman_active": false, "kinetic_energy": "O 87%", "motion": "bends VO₄ groups"}, {"frequency_cm-1": 372, "symmetry": "E (⊥ c)", "relative_intensity": 0, "raman_active": true, "kinetic_energy": "O 90%", "motion": "bends VO₄ groups"}, {"frequency_cm-1": 372, "symmetry": "B2 (∥ c)", "relative_intensity": 0, "raman_active": true, "kinetic_energy": "O 97%", "motion": "bends VO₄ groups"}, {"frequency_cm-1": 386, "symmetry": "A1", "relative_intensity": null, "raman_active": true, "kinetic_energy": "O 92%", "motion": "bends VO₄ groups"}, {"frequency_cm-1": 394, "symmetry": "E (⊥ c)", "relative_intensity": 0, "raman_active": true, "kinetic_energy": "O 90%", "motion": "bends VO₄ groups"}, {"frequency_cm-1": 396, "symmetry": "A2", "relative_intensity": null, "raman_active": false, "kinetic_energy": "O 89%", "motion": "bends VO₄ groups"}, {"frequency_cm-1": 398, "symmetry": "B2 (∥ c)", "relative_intensity": 3, "raman_active": true, "kinetic_energy": "O 66%, V 21%", "motion": "bends VO₄ groups"}, {"frequency_cm-1": 399, "symmetry": "E (⊥ c)", "relative_intensity": 6, "raman_active": true, "kinetic_energy": "O 80%", "motion": "bends VO₄ groups"}, {"frequency_cm-1": 400, "symmetry": "A1", "relative_intensity": null, "raman_active": true, "kinetic_energy": "O 98%", "motion": "bends VO₄ groups"}, {"frequency_cm-1": 401, "symmetry": "E (⊥ c)", "relative_intensity": 1, "raman_active": true, "kinetic_energy": "O 87%", "motion": "bends VO₄ groups"}, {"frequency_cm-1": 413, "symmetry": "B1", "relative_intensity": null, "raman_active": true, "kinetic_energy": "O 89%", "motion": "bends VO₄ groups"}, {"frequency_cm-1": 415, "symmetry": "B1", "relative_intensity": null, "raman_active": true, "kinetic_energy": "O 97%", "motion": "bends VO₄ groups"}, {"frequency_cm-1": 417, "symmetry": "E (⊥ c)", "relative_intensity": 0, "raman_active": true, "kinetic_energy": "O 90%", "motion": "bends VO₄ groups"}, {"frequency_cm-1": 420, "symmetry": "A2", "relative_intensity": null, "raman_active": false, "kinetic_energy": "O 78%", "motion": "bends VO₄ groups"}, {"frequency_cm-1": 428, "symmetry": "A2", "relative_intensity": null, "raman_active": false, "kinetic_energy": "O 88%", "motion": "bends VO₄ groups"}, {"frequency_cm-1": 431, "symmetry": "E (⊥ c)", "relative_intensity": 0, "raman_active": true, "kinetic_energy": "O 81%, V 17%", "motion": "bends VO₄ groups"}, {"frequency_cm-1": 433, "symmetry": "B1", "relative_intensity": null, "raman_active": true, "kinetic_energy": "O 88%", "motion": "bends VO₄ groups"}, {"frequency_cm-1": 437, "symmetry": "E (⊥ c)", "relative_intensity": 0, "raman_active": true, "kinetic_energy": "O 87%", "motion": "bends VO₄ groups"}, {"frequency_cm-1": 439, "symmetry": "A1", "relative_intensity": null, "raman_active": true, "kinetic_energy": "O 93%", "motion": "bends VO₄ groups"}, {"frequency_cm-1": 439, "symmetry": "B2 (∥ c)", "relative_intensity": 0, "raman_active": true, "kinetic_energy": "O 93%", "motion": "bends VO₄ groups"}, {"frequency_cm-1": 439, "symmetry": "B1", "relative_intensity": null, "raman_active": true, "kinetic_energy": "O 91%", "motion": "bends VO₄ groups"}, {"frequency_cm-1": 456, "symmetry": "E (⊥ c)", "relative_intensity": 0, "raman_active": true, "kinetic_energy": "O 84%", "motion": "bends VO₄ groups"}, {"frequency_cm-1": 468, "symmetry": "A1", "relative_intensity": null, "raman_active": true, "kinetic_energy": "O 87%", "motion": "bends VO₄ groups"}, {"frequency_cm-1": 745, "symmetry": "B1", "relative_intensity": null, "raman_active": true, "kinetic_energy": "O 65%, V 35%", "motion": "stretches V–O antisymmetrically"}, {"frequency_cm-1": 752, "symmetry": "B2 (∥ c)", "relative_intensity": 46, "raman_active": true, "kinetic_energy": "O 65%, V 35%", "motion": "stretches V–O antisymmetrically"}, {"frequency_cm-1": 756, "symmetry": "A1", "relative_intensity": null, "raman_active": true, "kinetic_energy": "O 65%, V 35%", "motion": "stretches V–O antisymmetrically"}, {"frequency_cm-1": 756, "symmetry": "A2", "relative_intensity": null, "raman_active": false, "kinetic_energy": "O 69%, V 31%", "motion": "stretches V–O antisymmetrically"}, {"frequency_cm-1": 758, "symmetry": "E (⊥ c)", "relative_intensity": 3, "raman_active": true, "kinetic_energy": "O 69%, V 31%", "motion": "stretches V–O antisymmetrically"}, {"frequency_cm-1": 767, "symmetry": "E (⊥ c)", "relative_intensity": 100, "raman_active": true, "kinetic_energy": "O 71%, V 29%", "motion": "stretches V–O antisymmetrically"}, {"frequency_cm-1": 773, "symmetry": "A2", "relative_intensity": null, "raman_active": false, "kinetic_energy": "O 65%, V 35%", "motion": "stretches V–O antisymmetrically"}, {"frequency_cm-1": 782, "symmetry": "B2 (∥ c)", "relative_intensity": 29, "raman_active": true, "kinetic_energy": "O 66%, V 34%", "motion": "stretches V–O antisymmetrically"}, {"frequency_cm-1": 786, "symmetry": "A2", "relative_intensity": null, "raman_active": false, "kinetic_energy": "O 65%, V 34%", "motion": "stretches V–O antisymmetrically"}, {"frequency_cm-1": 791, "symmetry": "E (⊥ c)", "relative_intensity": 20, "raman_active": true, "kinetic_energy": "O 68%, V 32%", "motion": "stretches V–O antisymmetrically"}, {"frequency_cm-1": 799, "symmetry": "B2 (∥ c)", "relative_intensity": 0, "raman_active": true, "kinetic_energy": "O 70%, V 30%", "motion": "stretches V–O antisymmetrically"}, {"frequency_cm-1": 799, "symmetry": "A1", "relative_intensity": null, "raman_active": true, "kinetic_energy": "O 75%, V 25%", "motion": "stretches V–O antisymmetrically"}, {"frequency_cm-1": 802, "symmetry": "E (⊥ c)", "relative_intensity": 1, "raman_active": true, "kinetic_energy": "O 65%, V 35%", "motion": "stretches V–O antisymmetrically"}, {"frequency_cm-1": 831, "symmetry": "E (⊥ c)", "relative_intensity": 1, "raman_active": true, "kinetic_energy": "O 88%", "motion": "stretches V–O"}, {"frequency_cm-1": 834, "symmetry": "E (⊥ c)", "relative_intensity": 27, "raman_active": true, "kinetic_energy": "O 84%, V 15%", "motion": "stretches V–O"}, {"frequency_cm-1": 837, "symmetry": "B2 (∥ c)", "relative_intensity": 0, "raman_active": true, "kinetic_energy": "O 96%", "motion": "stretches V–O symmetrically"}, {"frequency_cm-1": 839, "symmetry": "B1", "relative_intensity": null, "raman_active": true, "kinetic_energy": "O 98%", "motion": "stretches V–O"}, {"frequency_cm-1": 844, "symmetry": "A2", "relative_intensity": null, "raman_active": false, "kinetic_energy": "O 96%", "motion": "stretches V–O symmetrically"}, {"frequency_cm-1": 869, "symmetry": "A1", "relative_intensity": null, "raman_active": true, "kinetic_energy": "O 92%", "motion": "stretches V–O"}, {"frequency_cm-1": 871, "symmetry": "B1", "relative_intensity": null, "raman_active": true, "kinetic_energy": "O 69%, V 31%", "motion": "stretches V–O antisymmetrically"}, {"frequency_cm-1": 873, "symmetry": "E (⊥ c)", "relative_intensity": 0, "raman_active": true, "kinetic_energy": "O 79%, V 21%", "motion": "stretches V–O"}, {"frequency_cm-1": 877, "symmetry": "E (⊥ c)", "relative_intensity": 0, "raman_active": true, "kinetic_energy": "O 79%, V 21%", "motion": "stretches V–O"}, {"frequency_cm-1": 894, "symmetry": "A1", "relative_intensity": null, "raman_active": true, "kinetic_energy": "O 69%, V 30%", "motion": "stretches V–O antisymmetrically"}, {"frequency_cm-1": 926, "symmetry": "B1", "relative_intensity": null, "raman_active": true, "kinetic_energy": "O 74%, V 26%", "motion": "stretches V–O antisymmetrically"}]}, "structure": {"cell": {"a": 12.274, "c": 8.327}, "sites": [["Ba", "4b", 0, 0, 0], ["Sr", "4c", 0, 0.5, 0.25], ["Ni", "8e", 0.169, 0.169, 0.25], ["Ni", "8h", 0.168, 0.668, 0], ["V", "16i", 0.0798, 0.2524, 0.8744], ["O", "16i", 0.0023, 0.342, 0.472], ["O", "16i", 0.0029, 0.1645, 0.2748], ["O", "16i", 0.1592, 0.327, 0.7415], ["O", "16i", 0.1591, 0.1766, 0.0068]], "relaxed_in": "r²SCAN+U (U = 2.4 eV on Ni and 1 eV on V)", "starting_structure": "a calculated one from the Materials Project"}, "ground_state": {"method": "r²SCAN+U", "program": "dft", "energy_above_hull_meV_per_atom": 0, "magnetic_order": "antiferromagnetic"}, "notes_on_the_results": {"notes": ["The Born charges, as means over directions and each element's atoms, are 2.92 for Ba, 2.75 for Sr, 2.37 for Ni, 3.82 for V and −1.90 for O. A line's dipole needn't follow from the mean Born charges, since their principal values run from −3.69 to −1.00 for O.", "The polar mode at 15 cm⁻¹ is so soft that a small error in the forces would move it far.", "The lowest vibration at Γ, at 15 cm⁻¹, is too near zero to tell whether the crystal would distort.", "The stiffness against its softest strain is too small, or too uncertain, to tell whether the structure is mechanically stable."]}, "run_times": {"this_property": ["r²SCAN+U finite-difference Γ-point phonons with their ground state (52 atoms, 3×3×3 k-mesh, spin-polarised): 30 min on 16 vCPUs (AMD EPYC).", "r²SCAN+U single point with Berry-phase polarisation, 41 runs (52 atoms, 3×3×3 k-mesh, spin-polarised): 41 s to 4.0 min each on 16 vCPUs, summing to 67 min.", "HSE06 single point (52 atoms, 4 k-points, spin-polarised): 59 s on 16 vCPUs (AMD EPYC 9R45).", "HSE06 DFPT permittivity and Born charges with their ground state (52 atoms, 4 k-points, further k-points of its own for the field's response, spin-polarised): 19 min on 32 vCPUs (Intel Xeon).", "Together these used 36 vCPU-hours."]}}